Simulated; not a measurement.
{"formula": "Zr4Co4Si7", "space_group": "I4/mmm", "property": "vacancy", "of": {"defect": "Co vacancy", "charge": 0}, "method": {"name": "r²SCAN supercell, relaxed in a fixed cell", "program": "dft", "known_error": "In 25 pure metals the vacancy's energy was 0.3 eV from the measured one on average and up to 1.1 eV off; no alloy or metallic compound was checked, and of magnetic compounds only two oxides, whose O vacancies were 0.3 and 0.9 eV too high."}, "notes": ["It is in a supercell of 60 atoms that repeats every 9.4 Å.", "In the compound the chemical potential of Co is at most its element's, and wherever it is lower, the vacancy costs less by as much.", "The remaining notes are on the crystal's structure and ground state.", "r²SCAN puts the magnetic metals Cr, Fe and Co too low in energy beside many of their compounds, so one that has been made can seem unstable, most of all where that element is among its competing phases."], "structure": {"cell": {"a": 12.879, "c": 5.041}, "sites": [["Zr", "8h", 0.3621, 0.3621, 0], ["Zr", "8i", 0.1976, 0, 0], ["Co", "16k", 0.1473, 0.6473, 0.25], ["Si", "4e", 0, 0, 0.249], ["Si", "8h", 0.2116, 0.2116, 0], ["Si", "8i", 0.4082, 0, 0], ["Si", "8j", 0.1952, 0.5, 0]], "relaxed_in": "r²SCAN", "starting_structure": "a calculated one from the Materials Project"}, "values": {"formation_energy_with_its_atom_put_in_its_element_eV": 1.91, "the_same_with_no_atom_moved_eV": 2.15, "element_as": "ferromagnetic fcc Co (space group Fm-3m, lower in r²SCAN than its usual form)", "change_of_net_moment_muB": 0.0}, "ground_state": {"method": "r²SCAN", "program": "dft", "energy_above_hull_meV_per_atom": 10, "magnetic_order": "none"}, "notes_on_the_results": {"notes": ["Relaxing moves the nearest atoms: 6 Si by between 0.01 Å inwards and 0.15 Å outwards; 2 Co by 0.02 Å inwards.", "A learned potential (PET-OMat) gave DFT its first guess, and found no other low minimum by pushing the atoms around this vacancy."]}, "run_times": {"this_property": ["The learned potential PET-OMat, relaxations of a supercell with a vacancy (59 atoms, 1 defect position): 30 s on 16 vCPUs (AMD EPYC).", "r²SCAN relaxation in a fixed cell, 2 runs (18 k-points): 43 s (60 atoms, 4 steps) and 48 s (59 atoms, 5 steps) on 16 vCPUs (AMD EPYC).", "r²SCAN single point, 5 runs: from 26 s (59 atoms, 18 k-points) to 3.4 min (59 atoms, 180 k-points) on 16 vCPUs (AMD EPYC), summing to 7.8 min.", "r²SCAN single point (30 atoms, 36 k-points): 24 s on 4 vCPUs (AMD EPYC).", "Together these used 2.6 vCPU-hours.", "Its runs, timed or not, include those on the perfect crystal, but not any shared ones behind its element's energy."]}}